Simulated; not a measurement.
{"material": "amorphous SiO₂/largely crystalline HfO₂ with an oxide layer of 50% Be and 50% Ge", "family": "dipole layers between amorphous silica and largely crystalline hafnia", "design": {"dopant": "Be", "codopant": "Ge", "share": 50}, "added_cations_1e14_per_cm2": {"Be": 3.63, "Ge": 3.63}, "method": "Learned potentials made this structure. NEP89 quenched the two films, and PET-MAD relaxed them, and then, with every mass set to 25 u, melted the middle of the stack at 5000 K, held it at 3200 K for 4.5 ps, cooled it to 1400 K in 9 ps and then to 100 K, and relaxed it. r²SCAN at 500 eV (PAW, Γ point, dipole correction) then relaxed it for up to 12 steps, towards 0.12 eV/Å. Atoms tagged 0 stayed where the potentials put them, and those tagged 2 moved as one body. The undoped stacks' and crystalline oxides' values were calculated beforehand in the DFT code, with the same PAW files. A threshold shift is the vacuum step of a blank, which is the same stack with a layer of HfO₂, less this stack's.", "check_against_measurements": "This method missed its check: for six elements, differences between mean shifts were 0.32 V off, where 0.25 was allowed and predicting no change gives 0.44. That supports a large change's direction, and not its size. The other quantities are unchecked. No measured shift was compared for Be. No measured shift was compared for Ge.", "limits": "There is no silicon channel, gate metal or fixed charge, and the layer was put at the interface by hand. The potentials have no explicit long-range electrostatics. PET-MAD's energies favour large dipoles more than r²SCAN's do, so it probably exaggerates differences between layers. The slab's free faces can set its gap. The melt's height is fixed by an assumed volume for each oxide, which the added thickness mostly repeats.", "note": "This is one small glass. Its step scatters from glass to glass by 0.6 to 1.2 V, depending on the layer, so only the mean of many is a prediction. A state's shares are as the DFT code divides it among the atoms, and another division would give other shares.", "zero_of_the_shifts": "The blank only adds HfO₂ to HfO₂, which should shift nothing, yet its vacuum step lies 0.26 ± 0.05 V from that of the stack with no layer, for an unknown cause. So the zero of these shifts is unsure by about that much, and those from the blank were mostly more negative than the measured ones.", "threshold_shift_of_all_cells_V": {"mean": 0.158, "standard_error": 0.072, "cells": 126, "mean_from_the_stack_with_no_layer": 0.423}, "r2SCAN": {"vacuum_step_hafnia_less_silica_eV": -1.631, "slab_gap_eV": 4.419, "highest_filled_state_shares": {"O": 0.94, "Si": 0.03, "Hf": 0.0, "Be": 0.02, "Ge": 0.01}, "lowest_empty_state_shares": {"O": 0.42, "Si": 0.01, "Hf": 0.53, "Be": 0.01, "Ge": 0.03}, "threshold_shift_V": -0.274, "largest_force_left_eV_per_angstrom": 0.063, "dopants": {"Be": {"effective_coordination_number": 3.09, "oxygen_bond_angstrom": 1.564, "share_of_its_oxygens_on_Si": 0.25, "share_of_its_oxygens_on_Hf": 0.42}, "Ge": {"effective_coordination_number": 3.8, "oxygen_bond_angstrom": 1.753, "share_of_its_oxygens_on_Si": 0.47, "share_of_its_oxygens_on_Hf": 0.27}}, "Si_O_Si_bridges": 43, "oxygens_on_one_Si": 10, "O_O_bonds": 0}, "structure_from_the_learned_potentials": {"cell_angstrom": [10.5, 10.5, 29.0], "elements": "O O O O O Si O Si O O O O Si O Si O Si O Si O O O O Si O Si Si Si O Si O O O Si O Si Si O Si Si O O Si O O Si O Si O O O O O O O Si Si O O O O Si O O O O O O Si O O Si O Hf O O O O Hf Hf O O Hf O O Hf O O Hf O Hf O O O O O Hf O Hf O O O O O O O Hf O O O Hf Hf Hf O O Hf O Hf Hf O O O Hf Hf Hf O O O O O O Hf Hf Hf O O Hf O O O O O O Hf O O O O O Be O Ge Be Ge O Ge O Be O Be O O O Ge", "tags": "00010111010101100110000000010110111000000010110111001100010111111011110112222121121122112121222212112222122121122112121222111122211211121111121211111111111111111111", "positions_angstrom": [[1.98, 3.914, 8.207], [7.871, 2.614, 8.325], [5.545, 5.747, 6.829], [6.922, 7.108, 12.611], [4.013, 0.08, 6.249], [5.598, 2.078, 12.248], [3.267, 4.513, 10.756], [0.357, 3.474, 13.316], [9.98, 6.447, 5.448], [9.325, 4.994, 16.242], [4.756, 4.007, 8.597], [5.019, 0.604, 11.989], [0.583, 4.335, 8.937], [6.242, 9.156, 10.709], [3.398, 8.008, 11.16], [0.914, 9.46, 9.187], [7.845, 2.907, 6.71], [0.29, 1.996, 12.705], [2.042, 10.438, 9.766], [8.814, 4.104, 6.189], [8.344, 1.584, 5.875], [6.611, 7.559, 8.506], [1.002, 4.284, 5.794], [5.262, 9.753, 6.865], [1.362, 9.98, 6.673], [8.335, 0.04, 6.397], [10.143, 5.045, 6.288], [10.352, 0.848, 11.648], [5.351, 8.254, 6.242], [5.991, 5.792, 12.297], [1.229, 0.876, 10.779], [2.798, 0.661, 8.501], [9.303, 3.926, 13.173], [5.517, 9.584, 12.11], [4.962, 4.68, 15.653], [9.176, 7.733, 6.086], [5.084, 4.227, 7.027], [10.095, 8.07, 7.383], [2.203, 3.553, 6.619], [0.196, 9.522, 7.738], [6.27, 3.27, 6.459], [4.989, 9.603, 8.452], [8.109, 3.907, 16.427], [9.394, 0.018, 7.652], [9.131, 1.215, 10.594], [4.756, 4.238, 10.197], [2.123, 1.965, 6.314], [2.002, 5.285, 11.368], [9.911, 10.032, 12.54], [5.72, 5.451, 10.724], [6.756, 10.362, 6.736], [8.835, 9.25, 5.468], [0.312, 9.185, 15.137], [2.909, 9.468, 10.682], [10.26, 2.956, 9.11], [2.582, 0.539, 6.902], [6.294, 7.138, 6.959], [4.841, 2.728, 13.522], [7.734, 7.048, 6.278], [4.325, 7.515, 9.913], [8.293, 3.661, 10.707], [7.993, 3.55, 12.296], [7.225, 2.113, 12.528], [1.407, 4.536, 12.686], [5.286, 2.876, 10.884], [10.331, 5.324, 7.89], [7.26, 3.238, 15.174], [0.802, 5.159, 10.287], [8.82, 2.535, 9.66], [4.676, 5.787, 13.194], [3.7, 4.014, 6.211], [5.58, 8.437, 9.417], [8.917, 2.493, 16.645], [1.836, 7.348, 22.025], [5.334, 0.665, 23.552], [0.086, 0.979, 21.726], [5.332, 3.472, 23.49], [1.979, 5.015, 19.758], [8.837, 2.098, 22.02], [5.068, 1.256, 18.035], [8.831, 10.067, 19.683], [1.834, 0.666, 23.548], [3.657, 3.892, 19.46], [8.192, 8.499, 14.996], [5.337, 8.726, 23.499], [5.337, 7.349, 22.029], [3.394, 0.03, 17.872], [1.783, 10.258, 19.747], [3.587, 10.014, 23.124], [1.873, 7.696, 19.911], [0.087, 10.016, 23.122], [7.04, 7.539, 17.734], [3.585, 0.98, 21.732], [8.836, 5.913, 23.55], [5.331, 5.912, 23.552], [7.09, 8.757, 21.547], [1.831, 1.259, 18.311], [0.085, 6.232, 21.73], [8.702, 0.991, 18.23], [5.432, 7.576, 19.84], [1.834, 5.912, 23.546], [3.585, 6.232, 21.73], [1.832, 3.473, 23.485], [7.085, 6.233, 21.737], [5.416, 10.127, 19.363], [3.579, 3.502, 21.535], [0.083, 4.762, 23.115], [7.476, 9.997, 17.5], [0.085, 8.753, 21.544], [8.935, 2.333, 19.795], [0.207, 4.067, 19.545], [3.582, 4.762, 23.116], [5.334, 2.098, 22.023], [0.727, 3.26, 17.68], [5.528, 4.932, 19.523], [7.087, 10.015, 23.128], [5.23, 2.393, 19.894], [1.834, 2.097, 22.016], [7.097, 8.943, 19.384], [1.839, 8.724, 23.494], [8.834, 3.474, 23.489], [0.08, 3.503, 21.532], [2.059, 6.499, 18.114], [5.304, 6.411, 18.103], [0.192, 9.052, 19.325], [5.707, 7.144, 15.264], [7.084, 3.506, 21.537], [7.086, 0.983, 21.739], [8.837, 8.725, 23.502], [8.728, 4.827, 19.595], [3.671, 5.252, 17.926], [7.084, 4.763, 23.121], [7.08, 3.593, 19.48], [3.551, 9.098, 19.386], [8.79, 7.543, 19.83], [8.84, 0.666, 23.55], [8.75, 6.338, 18.188], [1.733, 2.452, 19.914], [7.231, 4.749, 17.519], [0.079, 0.334, 17.883], [0.134, 5.851, 18.426], [3.594, 8.756, 21.542], [1.247, 8.376, 17.644], [8.837, 7.352, 22.03], [2.33, 6.872, 11.572], [3.483, 2.54, 17.988], [9.395, 8.134, 17.258], [6.422, 9.579, 13.447], [3.806, 7.74, 17.91], [8.245, 1.914, 15.317], [6.945, 2.105, 18.137], [9.474, 9.766, 14.257], [8.0, 8.678, 16.72], [0.579, 4.355, 16.267], [1.566, 5.74, 16.25], [5.367, 3.104, 15.129], [8.659, 0.669, 14.76], [0.22, 8.554, 16.513], [5.209, 1.682, 16.08], [4.949, 5.885, 14.682], [0.714, 3.315, 14.889], [4.343, 8.481, 12.401], [6.936, 4.603, 12.83], [6.709, 7.991, 14.128]]}, "structure_after_r2SCAN": {"cell_angstrom": [10.5, 10.5, 29.0], "elements": "O O O O O Si O Si O O O O Si O Si O Si O Si O O O O Si O Si Si Si O Si O O O Si O Si Si O Si Si O O Si O O Si O Si O O O O O O O Si Si O O O O Si O O O O O O Si O O Si O Hf O O O O Hf Hf O O Hf O O Hf O O Hf O Hf O O O O O Hf O Hf O O O O O O O Hf O O O Hf Hf Hf O O Hf O Hf Hf O O O Hf Hf Hf O O O O O O Hf Hf Hf O O Hf O O O O O O Hf O O O O O Be O Ge Be Ge O Ge O Be O Be O O O Ge", "tags": "00010111010101100110000000010110111000000010110111001100010111111011110112222121121122112121222212112222122121122112121222111122211211121111121211111111111111111111", "positions_angstrom": [[1.98, 3.914, 8.207], [7.871, 2.614, 8.325], [5.545, 5.747, 6.829], [7.024, 7.142, 12.675], [4.013, 0.08, 6.249], [5.704, 2.09, 12.211], [3.318, 4.576, 10.731], [0.444, 3.512, 13.267], [9.98, 6.447, 5.448], [9.662, 5.182, 16.12], [4.756, 4.007, 8.597], [5.155, 0.614, 11.921], [0.583, 4.335, 8.937], [6.282, 9.104, 10.729], [3.397, 8.058, 11.164], [0.914, 9.46, 9.187], [7.845, 2.907, 6.71], [0.314, 2.028, 12.68], [2.031, 10.456, 9.759], [8.814, 4.104, 6.189], [8.344, 1.584, 5.875], [6.611, 7.559, 8.506], [1.002, 4.284, 5.794], [5.262, 9.753, 6.865], [1.362, 9.98, 6.673], [8.335, 0.04, 6.397], [10.143, 5.045, 6.288], [10.359, 0.899, 11.604], [5.351, 8.254, 6.242], [6.061, 5.85, 12.319], [1.219, 0.942, 10.72], [2.798, 0.661, 8.501], [9.4, 4.005, 13.124], [5.564, 9.577, 12.125], [5.137, 4.635, 15.616], [9.176, 7.733, 6.086], [5.084, 4.227, 7.027], [10.095, 8.07, 7.383], [2.203, 3.553, 6.619], [0.196, 9.522, 7.738], [6.27, 3.27, 6.459], [4.989, 9.603, 8.452], [8.427, 4.104, 16.302], [9.394, 0.018, 7.652], [9.112, 1.247, 10.582], [4.809, 4.288, 10.195], [2.123, 1.965, 6.314], [2.04, 5.329, 11.326], [9.937, 10.067, 12.467], [5.758, 5.513, 10.744], [6.756, 10.362, 6.736], [8.835, 9.25, 5.468], [0.517, 9.354, 15.015], [2.887, 9.515, 10.712], [10.26, 2.956, 9.11], [2.582, 0.539, 6.902], [6.294, 7.138, 6.959], [4.964, 2.691, 13.519], [7.734, 7.048, 6.278], [4.312, 7.553, 9.914], [8.327, 3.724, 10.682], [8.069, 3.612, 12.277], [7.326, 2.163, 12.507], [1.496, 4.561, 12.643], [5.352, 2.93, 10.883], [10.331, 5.324, 7.89], [7.53, 3.383, 15.11], [0.82, 5.17, 10.275], [8.814, 2.564, 9.652], [4.773, 5.875, 13.249], [3.7, 4.014, 6.211], [5.591, 8.443, 9.42], [9.244, 2.692, 16.538], [2.238, 7.599, 21.93], [5.736, 0.916, 23.458], [0.488, 1.23, 21.632], [5.735, 3.724, 23.396], [2.356, 5.242, 19.624], [9.239, 2.349, 21.925], [5.473, 1.439, 17.984], [9.218, 10.315, 19.623], [2.236, 0.917, 23.453], [4.041, 4.122, 19.345], [8.348, 8.616, 14.975], [5.739, 8.977, 23.404], [5.739, 7.6, 21.935], [3.782, 0.238, 17.814], [2.159, 10.481, 19.659], [3.989, 10.265, 23.03], [2.256, 7.923, 19.799], [0.49, 10.267, 23.028], [7.409, 7.779, 17.652], [3.987, 1.231, 21.638], [9.238, 6.164, 23.455], [5.733, 6.163, 23.458], [7.492, 9.008, 21.453], [2.221, 1.473, 18.229], [0.488, 6.483, 21.636], [9.1, 1.223, 18.164], [5.81, 7.811, 19.743], [2.236, 6.163, 23.451], [3.987, 6.484, 21.635], [2.234, 3.724, 23.391], [7.487, 6.484, 21.643], [5.803, 10.351, 19.314], [3.981, 3.753, 21.441], [0.485, 5.013, 23.02], [7.842, 10.233, 17.454], [0.487, 9.004, 21.45], [9.354, 2.589, 19.699], [0.575, 4.296, 19.445], [3.984, 5.013, 23.022], [5.736, 2.349, 21.929], [1.068, 3.457, 17.592], [5.91, 5.172, 19.402], [7.489, 10.266, 23.034], [5.619, 2.639, 19.812], [2.236, 2.348, 21.922], [7.485, 9.174, 19.309], [2.241, 8.975, 23.399], [9.236, 3.725, 23.394], [0.483, 3.754, 21.437], [2.42, 6.708, 17.974], [5.666, 6.66, 17.97], [0.569, 9.278, 19.223], [5.919, 7.102, 15.37], [7.486, 3.758, 21.443], [7.488, 1.234, 21.644], [9.239, 8.976, 23.407], [9.092, 5.073, 19.496], [4.052, 5.487, 17.813], [7.486, 5.014, 23.027], [7.449, 3.843, 19.386], [3.928, 9.31, 19.301], [9.19, 7.777, 19.734], [9.242, 0.918, 23.455], [9.121, 6.558, 18.083], [2.134, 2.686, 19.817], [7.585, 4.971, 17.402], [0.464, 0.548, 17.785], [0.497, 6.068, 18.307], [3.996, 9.007, 21.448], [1.597, 8.584, 17.516], [9.239, 7.603, 21.935], [2.331, 6.915, 11.557], [3.891, 2.745, 17.887], [9.733, 8.375, 17.176], [6.4, 9.575, 13.512], [4.166, 7.974, 17.812], [8.493, 2.054, 15.287], [7.335, 2.329, 18.081], [9.613, 9.872, 14.204], [8.308, 8.884, 16.678], [0.893, 4.505, 16.146], [1.927, 5.861, 16.137], [5.642, 3.118, 15.056], [8.813, 0.783, 14.714], [0.537, 8.788, 16.416], [5.652, 1.694, 16.014], [5.091, 5.881, 14.731], [0.891, 3.387, 14.82], [4.352, 8.519, 12.395], [6.993, 4.64, 12.823], [6.838, 8.026, 14.193]]}, "run_times": ["melt and quench of 2 cells with the learned potential PET-MAD, 64 runs (164 atoms): 3,076 to 6,267 s each on 4 vCPUs (AMD EPYC).", "r²SCAN relaxation, 128 runs (164 atoms): 103 to 547 s each on 16 vCPUs (AMD EPYC, Intel Xeon).", "HSE06 single point, 4 runs (164 atoms): 415 to 1,285 s each on 16 vCPUs (AMD EPYC, Intel Xeon)."]}